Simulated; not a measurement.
{"formula": "MgGa2TeSe3", "space_group": "P1", "property": "surface energy and band edges", "of": {"face": "(1 -1 0)", "terminations": ["Te, with GaSe at 0.12 Å beneath it as cut", "Mg, with GaSe2 at 0.13 Å beneath it as cut"]}, "method": {"name": "r²SCAN+rVV10 on a slab", "program": "dft"}, "notes": ["The cut breaks 2.2 Ga–Se (2.43 Å), 2.2 Ga–Te (2.60 Å) and 2.2 Mg–Se (2.58 Å) bonds per nm², for the two new faces together.", "The slab's two sides differ, so its energy and stress are their means, and any pair of numbers is in the order of the terminations.", "The slab is bare and stoichiometric. A learned potential (PET-OMat) chose its cut.", "The values leave out spin–orbit coupling.", "The remaining notes are on the crystal's structure and ground state.", "The gap in r²SCAN+rVV10 is typically 20 to 30% too narrow, by our tests.", "With spin–orbit coupling a gap in r²SCAN+rVV10 is usually too narrow, so it needn't be nearer the real one than the gap without."], "caution": "Some of these results are doubtful; see the notes after them.", "values": {"mean_surface_energy_J_per_m2": null, "ionisation_energy_eV": null, "electron_affinity_eV": null}, "structure": {"cell": {"a": 5.793, "b": 5.902, "c": 6.788, "alpha": 114.2, "beta": 114.46, "gamma": 91.08}, "sites": [["Mg", "1a", 0, 0, 0], ["Ga", "1a", 0.2162, 0.741, 0.4792], ["Ga", "1a", 0.4719, 0.5121, 0.9875], ["Te", "1a", 0.5948, 0.1405, 0.7038], ["Se", "1a", 0.0963, 0.6036, 0.7213], ["Se", "1a", 0.3761, 0.402, 0.2564], ["Se", "1a", 0.8447, 0.8723, 0.2533]], "relaxed_in": "r²SCAN+rVV10", "starting_structure": "a calculated one from the Open Quantum Materials Database", "slab": {"atoms": 42, "thickness_A": 25.0, "surface_cell": {"a": 6.79, "b": 6.91, "gamma": 106.6}}}, "ground_state": {"method": "r²SCAN+rVV10", "program": "dft", "energy_above_hull_meV_per_atom": 23, "magnetic_order": "none"}, "notes_on_the_results": {"notes": ["As cut, the slab has an electric field inside, from a polar cut or from charge that passes between its sides, and it wasn't relaxed. Another termination of this face needn't have one. Such a field tilts a slab's levels, and makes its energy depend on its thickness. So its figures are unreliable, and none is given as a value."], "on_the_method": {"known_error": "None applies, since it gives no value."}}, "run_times": {"this_property": ["The learned potential PET-OMat, first guess at the structure, which DFT may not use (7 atoms): 9 s on 4 vCPUs (AMD EPYC).", "The learned potential PET-OMat, screening and relaxations of candidate slabs, 6 runs (at most 128 atoms): from 42 s (1 face) to 2.6 min (12 faces) on 16 vCPUs, summing to 8.6 min.", "r²SCAN+rVV10 single point, 40 runs: from 8 s (14 atoms, 40 k-points) to 6.3 min (56 atoms, 50 k-points, cell with vacuum) on 16 vCPUs, summing to 63 min.", "r²SCAN+rVV10 single point, 5 runs (7 atoms): from 15 s to 16 s (both of those: 60 k-points) on 4 vCPUs (Intel Xeon), summing to 76 s.", "r²SCAN+rVV10 relaxation in a fixed cell, 5 runs (cell with vacuum): from 37 s (42 atoms, 6 k-points, 8 steps) to 17 min (56 atoms, 28 k-points, 20 steps) on 16 vCPUs, summing to 28 min.", "r²SCAN+rVV10 single point with band energies (56 atoms, 15 k-points, bands at 22 k-points, cell with vacuum): 3.1 min on 16 vCPUs (Intel Xeon).", "r²SCAN+rVV10 single point with band energies, 2 runs (7 atoms, bands at 1 k-point): 11 s (45 k-points) and 18 s (4×4×4 k-mesh) on 4 vCPUs (Intel Xeon).", "HSE06 single point with band energies (7 atoms, 4×4×4 k-mesh, bands at 1 k-point): 34 s on 16 vCPUs (AMD EPYC).", "HSE06 single point, 2 runs (42 atoms, cell with vacuum): 93 s (6 k-points) and 12 min (8 k-points) on 16 vCPUs.", "Together these used 31 vCPU-hours.", "These runs were for 12 cuts of its faces together."]}}